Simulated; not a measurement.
{"formula": "Cu2BeSiTe4", "space_group": "I-42m", "property": "point defect", "of": {"defect": "Al on Si's site"}, "method": {"name": "HSE06 supercell at one k-point, with the atoms held where r²SCAN+rVV10 left them after a search in PBEsol, and corrected for its size", "program": "VASP 6.6.1, with our DFT code for the band gap and the permittivities, and pydefect 0.10.1 for the correction", "known_error": "Only two deep acceptors' levels were checked, which were 0.06 and 0.13 eV deeper than measured."}, "notes": ["Charges from +1 to −1 were calculated, in a supercell of 48 atoms whose images lie 10.9 Å apart. There, at one mean-value k-point, away from Γ, VASP relaxed seven defect structures with PBEsol, and then, with r²SCAN+rVV10, the best at each charge that the defect held. A relaxation stops, often at its first step in the second functional, once it is predicted to gain under 4 meV more in the first or 8 meV in the second, and that gain is counted. One that runs out of steps may have up to 50 meV left. The size correction (after Kumagai and Oba) uses a static permittivity of 11.9 to 12.0 by axis.", "Only the nearest neighbours are listed, so longer bonds may be left out.", "A shallow level's depth isn't the hybrid's own, since the model takes its mass and permittivity from the study in r²SCAN.", "The remaining notes are on the crystal's structure and ground state.", "The ground state's two gaps alone don't show whether spin–orbit coupling has inverted the bands.", "r²SCAN+rVV10 puts Cu's and Ag's filled d levels too high, so such a compound's gap is typically 0.6 to 1.1 eV too narrow, and can close.", "With spin–orbit coupling a gap in r²SCAN+rVV10 is usually too narrow, unless the bands are inverted, so it needn't be nearer the real one than the gap without."], "structure": {"cell": {"a": 5.786, "c": 11.838}, "sites": [["Cu", "4d", 0, 0.5, 0.25], ["Be", "2a", 0, 0, 0], ["Si", "2b", 0, 0, 0.5], ["Te", "8i", 0.244, 0.244, 0.1245]], "relaxed_in": "r²SCAN+rVV10", "starting_structure": "a calculated one, made by putting other elements into a structure from the Materials Project or the Crystallography Open Database and relaxing it with the learned potential PET-OMat"}, "values": {"host_band_gap_eV": 0.82, "stable_charges": [0, -1], "transition_levels": [{"charges": "0/-1", "above_valence_band_eV": 0.04, "below_conduction_band_eV": 0.78, "kind": "shallow acceptor"}]}, "ground_state": {"method": "r²SCAN+rVV10", "program": "our DFT code", "energy_above_hull_meV_per_atom": 33, "magnetic_order": "none"}, "notes_on_the_results": {"notes": ["VASP then ran HSE06 on three of the defect's structures and on the perfect cell, with the atoms held. Those are the states that were stable in r²SCAN or might become so, and the hybrid hasn't tested any other charge. The valence-band top is the perfect cell's highest level, moved by r²SCAN's step from its k-point to the true top, and the gap of 0.8 eV is HSE06's by our DFT code. These values leave out spin–orbit coupling, which narrows the ground state's gap by 0.16 eV.", "As the Fermi level rises through the gap, the defect's charge goes from 0 to −1. (0/−1) is shallow: no deeper state of its hole was found, and a hydrogen-like model with a calculated band mass of 0.37 free-electron masses binds it by roughly 0.035 eV. No positive state was found to be stable in the gap.", "Counting from the valence-band top, the study from r²SCAN+rVV10's energies, in the same gap, has (0/−1) shallow, about 0.035 eV from the valence-band top by a hydrogen-like model.", "At a charge of −1, it has 4 Te at 2.62 Å, where Si had 4 Te at 2.56 Å."]}, "run_times": {"this_property": ["Our DFT code, r²SCAN single point, 2 runs (8 atoms): 6 s (75 k-points) and 17 s (200 k-points) on 4 vCPUs.", "Our DFT code, r²SCAN single point with band energies, 3 runs (8 atoms): from 8 s (5×5×5 k-mesh, bands at 4 k-points) to 18 s (147 k-points, bands at 71 k-points) on 4 vCPUs, summing to 35 s.", "Our DFT code, HSE06 single point with band energies (8 atoms, 75 k-points, bands at 3 k-points): 89 s on 16 vCPUs (AMD EPYC).", "Our DFT code, HSE06 single point (8 atoms, 75 k-points): 22 s on 16 vCPUs (AMD EPYC).", "Our DFT code, r²SCAN DFPT Γ-point phonons, permittivity and Born charges with their ground state (8 atoms, 200 k-points, further k-points of its own for the field's response): 2.7 min on 4 vCPUs (AMD EPYC 9R45).", "pydefect, finite-size charge corrections, 7 runs: 1 to 3 s each on 4 vCPUs, summing to 15 s.", "Its runs, timed or not, include those on the perfect crystal, and the semilocal search for the defect's structures."]}}